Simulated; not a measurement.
{"formula": "CrTaO4", "space_group": "C2/m", "property": "magnetic ground state among collinear orders", "method": {"name": "r²SCAN+U (U = 1 eV on Cr)", "program": "dft", "known_error": "On oxides and halides with a U in our tests, it told rightly whether a magnet has a net moment or is an antiferromagnet in 158 of 184, missed measured ordered moments by 0.3 μB on average, and gave an order to 10 of 11 that really have none. Its competing phases and elements may have used any of our builds. Put on one zero, their energies agreed within 0.13 meV per atom in nine of ten, but about one magnetic run in fifty ended in another state."}, "notes": ["The moments are spins alone, and a site's is that within a sphere whose radius is about 0.4 of its atom's shortest bond.", "The values with spin–orbit coupling rest on a further run, with no atom moved and the spins started along c. All the others leave it out.", "In our tests on oxides, the gap in r²SCAN with a U missed measured ones by 0.5 eV on average, and was about as often too wide as too narrow."], "caution": "Some of these results are doubtful; see the notes after them.", "structure": {"cell": {"a": 12.336, "b": 3.877, "c": 6.581, "beta": 107.75}, "sites": [["Cr", "4i", 0.2034, 0, 0.3179], ["Ta", "4i", 0.1053, 0, 0.7269], ["O", "4i", 0.0552, 0, 0.3656], ["O", "4i", 0.1423, 0, 0.0137], ["O", "4i", 0.2602, 0, 0.6445], ["O", "4i", 0.364, 0, 0.301]], "relaxed_in": "r²SCAN+U (U = 1 eV on Cr)", "starting_structure": "a calculated one from the Alexandria database"}, "values": {"magnetic_order": "antiferromagnetic", "kind_of_order_is_decided_in_this_method": true, "net_moment_μB_per_formula_unit": 0.0, "site_moments_μB": {"Cr": [2.38, -2.38]}, "with_spin_orbit": {"sizes_of_spin_moments_μB": {"Cr": 2.38}}, "without_it_on_the_same_k_points": {"sizes_of_spin_moments_μB": {"Cr": 2.38}}, "list_of_orders": [{"order": "the ground state's order (spins opposed in none of the Cr–Cr pairs at 3.02 Å, none at 3.88 Å, all at 5.05 Å and all at 5.47 Å)", "energy_meV_per_magnetic_atom": -1.2}, {"order": "spins opposed in none of the Cr–Cr pairs at 3.02 Å, none at 3.88 Å, all at 5.05 Å and none at 5.47 Å", "energy_meV_per_magnetic_atom": -1.2}, {"order": "parallel spins", "energy_meV_per_magnetic_atom": 0}, {"order": "spins opposed in all of the Cr–Cr pairs at 3.02 Å, none at 3.88 Å, all at 5.05 Å and none at 5.47 Å", "energy_meV_per_magnetic_atom": 0.9}, {"order": "spins opposed in half of the Cr–Cr pairs at 3.02 Å, all at 3.88 Å, half at 5.05 Å and none at 5.47 Å", "energy_meV_per_magnetic_atom": 13.8}]}, "ground_state": {"method": "r²SCAN+U", "program": "dft", "energy_above_hull_meV_per_atom": 16}, "notes_on_the_results": {"notes": ["By their coarse meshes of k-points, the list's energies can be several meV off.", "The crystal lies 16 meV per atom above another structure of this formula, one from the Materials Project in space group I4_1md.", "Spins are parallel out to 3.88 Å, and opposed in all of the Cr–Cr pairs at 5.05 Å and in all at 5.47 Å. The spins form (001) layers 2.3 to 4.0 Å apart, two up and two down. The pairs that O bridges at over 140° are Cr–O–Cr at 3.88 Å (154°), all parallel.", "This is the lowest state found from 13 collinear starts. The list's distances and energies, per Cr, are from rougher runs with fewer k-points, on the structure relaxed from parallel spins. With the full k-points, and relaxed only where that promised a gain, this state lies 1.2 meV per Cr below parallel spins. Relaxing this order promised next to no gain, so its structure is the one to which the parallel start relaxed. The list leaves out further states, from +1.0 up."]}}